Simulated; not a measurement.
{"formula": "Cr3Ga", "space_group": "Pm-3n", "property": "surface energy and work function", "of": {"face": "(1 1 0)", "termination": "half a plane of Ga, with 2 Cr at 0.90 Å beneath it as cut"}, "method": {"name": "r²SCAN on a slab", "program": "dft", "known_error": "In our r²SCAN tests on four faces of Fe and Ni, work functions were 0.25 to 1.0 eV too low, and Fe's mean surface energy matched measurement; other magnets' are untested."}, "notes": ["The slab was started in the crystal's magnetic order, and no other was tried at the face.", "The surface stress is rough: in our test on one face of a metal, it went from 0.8 to 1.9 N/m with the mesh and the thickness.", "The moments are sizes, for each element's outermost atoms, however deep those lie. Each is within a sphere whose radius is about 0.4 of its atom's shortest bond, so a change in that bond at the face changes the value by that alone.", "The cut leaves half of one plane on each side, and a face that ends in a whole plane can have very different values.", "The cut breaks 35.9 Cr–Ga (2.66 to 2.78 Å) and 29.9 Cr–Cr (2.44 to 3.13 Å) bonds per nm², for the two new faces together.", "The slab is bare and stoichiometric. A learned potential (PET-OMat) chose its cut and starting positions, from which r²SCAN relaxed it. A reconstruction may have been missed, and no other thickness was tried.", "The remaining notes are on the crystal's structure and ground state.", "r²SCAN puts the magnetic metals Cr, Fe and Co too low in energy beside many of their compounds, so one that has been made can seem unstable, most of all where that element is among its competing phases.", "r²SCAN can give a metal moments that are too large, or that the real one lacks, and can choose the wrong order.", "r²SCAN's large moments on Cr made several metals' volumes over 5% too large in our tests."], "caution": "The crystal's structure or ground state is in some doubt; see the notes after the results.", "structure": {"cell": {"a": 4.859}, "sites": [["Cr", "6c", 0.25, 0, 0.5], ["Ga", "2a", 0, 0, 0]], "relaxed_in": "r²SCAN", "starting_structure": "a measured one from the Crystallography Open Database", "slab": {"atoms": 24, "thickness_A": 10.3, "surface_cell": {"a": 4.86, "b": 6.88, "gamma": 90.2}}}, "values": {"surface_energy_J_per_m2": 1.88, "work_function_eV": 4.37, "tensile_surface_stress_averaged_over_directions_N_per_m": 0.8, "outer_atoms_move_out_from_slab_middle_A": {"Ga": -0.1}, "moment_within_spheres_of_topmost_atoms_μB": {"Cr": 3.46}, "their_moment_within_spheres_in_the_crystal_μB": {"Cr": 2.96}}, "ground_state": {"method": "r²SCAN", "program": "dft", "energy_above_hull_meV_per_atom": 66, "magnetic_order": "antiferromagnetic"}, "notes_on_the_results": {"notes": ["Another cut of this face gives 1.89 J/m², as the mean of its two sides.", "The remaining notes are on the crystal's structure and ground state.", "Its volume ends 14% larger than in the measured structure from which it began, which is beyond the usual error.", "In its magnetic order, a distortion strains the crystal by up to 0.2% and shifts atoms by up to 0.09 Å, which is averaged out in the structure that is given."]}, "run_times": {"this_property": ["The learned potential PET-OMat, first guess at the structure, which DFT may not use (8 atoms): 9 s on 4 vCPUs (AMD EPYC).", "The learned potential PET-OMat, screening and relaxations of candidate slabs, 3 runs (at most 96 atoms): from 60 s (1 face) to 2.3 min (8 faces) on 16 vCPUs, summing to 5.0 min.", "r²SCAN relaxation in a fixed cell, 6 runs (spin-polarised, cell with vacuum): from 2.4 min (24 atoms, 48 k-points, 7 steps) to 9.8 min (64 atoms, 24 k-points, 11 steps) on 16 vCPUs (AMD EPYC), summing to 35 min.", "r²SCAN single point, 11 runs (spin-polarised): from 86 s (16 atoms, 896 k-points) to 6.1 min (64 atoms, 40 k-points, cell with vacuum) on 16 vCPUs (AMD EPYC), summing to 33 min.", "Together these used 20 vCPU-hours.", "These runs were for 6 cuts of its faces together."]}}